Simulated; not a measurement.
{"formula": "LuNiSi3", "space_group": "Cmmm", "property": "relaxed structure and ground state", "method": {"name": "r²SCANh", "program": "dft", "in_general": "The crystal is relaxed with density functional theory in a plane-wave PAW code, using r²SCANh, a hybrid of r²SCAN with a tenth of exact exchange, with spin. DFT starts from a learned potential's guess (PET-MAD or PET-OMat) where that lies near the starting structure, and from the starting structure too where the guess goes far. A few collinear magnetic orders are tried wherever a moment survives, and the relaxation keeps the starting symmetry unless such an order lowers it. All this is at 0 K, for perfectly ordered crystals, without zero-point energy, spin–orbit coupling, a Hubbard U or long-range dispersion forces. Here r²SCAN relaxes each crystal first and searches its magnetic orders. r²SCANh then relaxes it again on a coarser k-mesh, and its energy is corrected to the usual mesh by the change that r²SCAN shows between the two. That leaves an error of about 2 meV per atom in an insulator, and up to 20 in a metal. Where both functionals give a crystal no moments and a gap of over 0.15 eV, and r²SCAN shows that the coarser mesh displaces its structure, that is corrected in the same way.", "caveats": ["Elemental Ni's magnetic order and energy are in doubt, since its d orbitals have several states. In our tests in HSE06, a ferromagnet of lower symmetry lay 0.05 eV per atom below the cubic one that was compared."]}, "notes": ["r²SCANh began from r²SCAN's result, and ran on a coarser k-mesh. Its energy is corrected to the usual mesh by the change that r²SCAN shows between the two, which in a metal leaves it uncertain by 5 to 20 meV per atom.", "Elemental Ni's magnetic order and energy are in doubt, since its d orbitals have several states. In our tests in HSE06, a ferromagnet of lower symmetry lay 0.05 eV per atom below the cubic one that was compared."], "values": {"volume_Å3_per_atom": 15.56, "density_g_per_cm3": 6.79, "formation_energy_eV_per_atom": -0.69, "band_gap_eV": 0.0, "magnetic_order": "none"}, "structure": {"cell": {"a": 3.874, "b": 20.708, "c": 3.878}, "sites": [["Lu", "4i", 0, 0.1691, 0], ["Ni", "4j", 0, 0.389, 0.5], ["Si", "4i", 0, 0.4434, 0], ["Si", "4j", 0, 0.0568, 0.5], ["Si", "4j", 0, 0.282, 0.5]], "relaxed_in": "r²SCANh", "starting_structure": "a calculated one, made by putting other elements into a structure from the Materials Project or the Crystallography Open Database and relaxing it with the learned potential PET-OMat", "before_relaxation": {"space_group": "Cmmm", "cell": {"a": 3.9, "b": 20.85, "c": 3.896}, "sites": [["Lu", "4i", 0, 0.1686, 0], ["Ni", "4j", 0, 0.3879, 0.5], ["Si", "4i", 0, 0.4437, 0], ["Si", "4j", 0, 0.0565, 0.5], ["Si", "4j", 0, 0.2814, 0.5]]}}, "notes_on_the_results": {"notes": ["Relaxed LuNiSi₃: space group Cmmm, 10 atoms in the primitive cell, 15.56 Å³ per atom, 6.79 g/cm³", "Neighbours: Lu has 10 Si (4 at 2.92, 4 at 3.03 and 2 at 3.04 Å) and 4 Ni at 2.99 Å. Ni has 5 Si (1 at 2.22 and 4 at 2.24 Å) and 4 Lu at 2.99 Å. Si1 has 2 Ni at 2.24 Å, 1 Si at 2.35 Å and 2 Lu at 3.03 Å [4 more Si at 2.74 Å]. Si2 has 2 Ni at 2.24 Å, 1 Si at 2.35 Å and 2 Lu at 3.03 Å [4 more Si at 2.74 Å]. Si3 has 1 Ni at 2.22 Å, 2 Si at 2.35 Å and 6 Lu (4 at 2.92 and 2 at 3.04 Å). The shortest Lu–Lu distance is 3.87 Å and Ni–Ni 3.87 Å.", "Formation energy: −0.690 eV per atom, from hcp Lu (space group P6_3/mmc, ferromagnetic in the lowest state that our search found in r²SCANh, unlike the real metal), ferromagnetic fcc Ni (space group Fm-3m) and Si (space group Fd-3m).", "Magnetism: no moments. No lower state with moments came from a search in r²SCAN, or from a start with high spins in r²SCANh.", "r²SCAN had relaxed the crystal to 15.62 Å³ per atom.", "Band gap (r²SCANh): none, so it is a metal."]}, "run_times": {"this_calculation": ["The learned potential PET-OMat, first guess at the structure, which DFT may not use (10 atoms): 8 s on 4 vCPUs (AMD EPYC).", "r²SCAN single point, 7 runs (10 atoms): from 9 s (100 k-points) to 39 s (640 k-points) on 4 vCPUs (Intel Xeon), summing to 2.6 min.", "r²SCAN relaxation, 2 runs (10 atoms): 10 s (640 k-points, 4 steps) and 11 s (240 k-points, 5 steps) on 16 vCPUs.", "r²SCANh single point, 3 runs (10 atoms, 100 k-points): from 57 s to 3.4 min (spin-polarised) on 16 vCPUs (AMD EPYC), summing to 6.1 min.", "r²SCANh relaxation (10 atoms, 100 k-points, 5 steps): 4.5 min on 16 vCPUs (Intel Xeon).", "Together these used 3.1 vCPU-hours."]}}